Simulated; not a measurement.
{"formula": "BaFe2As2", "space_group": "I4/mmm", "property": "phonon-limited electrical resistivity", "method": {"name": "An attempt at harmonic phonons and their coupling to each spin's electrons by linear response in PBEsol, without spin–orbit coupling, and then at the Boltzmann equation with the spins held as they came out, whose result our own script scales to the converged plasma energies", "program": "dft"}, "notes": ["Magnons and disorder of the spins are left out. They add to the resistivity and mix the two spins' currents, the more so the nearer the ordering temperature is, which isn't calculated here.", "These numbers are for spins that are held in order, which can itself make directions differ. If the real crystal orders only below 300 K, or not at all, then at 300 K its current isn't polarised, and any disordered moments may scatter more than the phonons do.", "It's in PBEsol since the DFT code's linear response in r²SCAN doesn't take magnets.", "The remaining notes are on the crystal's structure and ground state.", "In square sheets of Fe in tetrahedra, r²SCAN gives moments that are too large, and often a gap. Real crystals with such sheets are mostly metals, with smaller moments or, as in FeSe and LiFeAs, no magnetic order.", "r²SCAN can give a metal moments that are too large, or that the real one lacks, and can choose the wrong order."], "caution": "Some of these results are doubtful; see the notes after them.", "values": {"resistivity_300K_microohm_cm": null}, "structure": {"cell": {"a": 4.039, "c": 13.194}, "sites": [["Ba", "2a", 0, 0, 0], ["Fe", "4d", 0, 0.5, 0.25], ["As", "4e", 0, 0, 0.3546]], "relaxed_in": "r²SCAN", "starting_structure": "a measured one from the Crystallography Open Database"}, "measured": ["The measured Néel temperature is 136 K, by neutron diffraction, on a single crystal (Wilson et al., arXiv:0903.2430, 2009).", "The measured resistivity is 910 μΩ cm, along c, the lowest of five crystals that differ fivefold, at room temperature, by two-probe measurement (Tanatar et al., arXiv:0903.0820, 2009).", "The measured resistivity is 260 ± 55 μΩ cm, in the basal plane, at room temperature, by four-probe measurement, on a single crystal (Tanatar et al., arXiv:0903.0820, 2009).", "A measured resistivity includes scattering by defects, and in a magnet by spins."], "ground_state": {"method": "r²SCAN", "program": "dft", "energy_above_hull_meV_per_atom": 0, "magnetic_order": "antiferromagnetic"}, "notes_on_the_results": {"notes": ["No value is given. PBEsol loses or turns 61% of its moments, so the response would be of another state than the ground state's. Either state may be the real one.", "It is a semimetal or a poor metal, with a plasma energy of 1.09 eV and 0.21 states per eV per atom in PBEsol for both spins together, whose few or slow carriers depend too much on the functional and the mesh. The run's numbers follow all the same. They may be far off.", "The DFT code relaxed the crystal again in PBEsol, starting from the ground state's magnetic order, where its volume is 11.8% smaller. The moments within its atoms' spheres are 61% below the ground state's. Linear response gave its harmonic phonons and their coupling to each spin's electrons, on a mesh that stands for a supercell 11 Å wide.", "With the spins held as they came out, the Boltzmann equation gives a perfect crystal 104 μΩ cm from phonons at 300 K, as the inverse of its mean conductivity. Its principal values are 87.0, 106 and 126. The mean free path, weighted by the current, is 10.1 nm.", "Carriers, in PBEsol: those of each spin have a plasma energy of 0.77 eV and 0.11 states per eV per atom, with λ = 0.10 and λ_tr = 0.11. λ_tr counts each collision by how much it turns the current.", "The two spins conduct alike along every direction, so the current isn't polarised.", "By Drude's formula, the resistivity is scaled from the plasma energies on the Fermi surface's mesh to the converged ones. On half as many points along each axis of that mesh, it differs by up to 18%. For any spin that carries much of the current, the full mesh's density of states is within 3% of the converged one. The phonons' own mesh wasn't refined. At q = (0.25, 0.25, 0.5) and q = (0.5, 0, 0.5) in the reciprocal axes of the cell that is given, where a distortion would double the magnetic cell, the phonons are merely interpolated, so an instability there could be missed.", "The remaining notes are on the crystal's structure and ground state.", "Its volume ends 5% larger than in the measured structure from which it began, which is beyond the usual error.", "In its magnetic order, a distortion strains the crystal by up to 2.2%, which is averaged out in the structure that is given."], "on_the_method": {"known_error": "It leaves out magnons and disorder of the spins, and in our tests it gave 0.24 to 0.79 times the measured resistivities of seven magnets that are ordered at 300 K, and Fe's current a polarisation of 21%, against 77% measured in a film (arXiv:2412.20531). Those runs had passed the checks that this one failed."}}, "run_times": {"this_property": ["PBEsol single point (10 atoms, 48 k-points, spin-polarised): 14 s on 4 vCPUs (AMD EPYC).", "PBEsol single point (10 atoms, 504 k-points, spin-polarised): 12 s on 16 vCPUs (AMD EPYC).", "PBEsol relaxation (10 atoms, 200 k-points, spin-polarised, 7 steps): 16 s on 16 vCPUs (AMD EPYC).", "PBEsol DFPT electron–phonon coupling with its ground state and Boltzmann resistivity (10 atoms, 216 k-points, 8-point q-mesh, 4,096-point fine k- and q-mesh, spin-polarised): 43 min on 60 vCPUs (AMD EPYC).", "Together these used 43 vCPU-hours."]}}